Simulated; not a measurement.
{"formula": "TaV2O6", "space_group": "P1", "property": "magnetic ordering temperature, exchange couplings and magnons", "method": {"name": "r²SCAN+U (U = 1 eV on V) fit to collinear orders' energies, with a classical Monte Carlo", "program": "The DFT code and UppASD 6.0.2", "known_error": "On oxides and fluorides with a U it was mostly too low, and came within a quarter of the measured ordering temperature for 7 of 9 in our first test but only 1 of 11 in a second, where it gave 0.1 to 2 times the measured one, and it was far too high for a ferromagnetic iodide."}, "notes": ["The couplings are from the energies of collinear orders, with the relaxed crystal held. 27 runs were made, in cells of up to 18 atoms. The k-meshes have 48 to 100 points.", "The magnons are from linear spin-wave theory without anisotropy.", "The Curie–Weiss temperature is much rougher than an ordering temperature, and can have the wrong sign where couplings compete.", "A coupling's neighbours are the number of such pairs that an atom of its first site has, on average.", "With a U the couplings and magnons may still be too strong. Classical spins order too low, which can hide that in the temperature.", "An element's sites are numbered as they come in the structure.", "The values leave out spin–orbit coupling.", "The remaining notes are on the crystal's structure and ground state.", "In our tests on oxides, the gap in r²SCAN with a U missed measured ones by 0.5 eV on average, and was about as often too wide as too narrow.", "r²SCAN+U can choose the wrong magnetic order, or give one to a crystal that really has none."], "caution": "The crystal's structure or ground state is in some doubt; see the notes after the results.", "values": {"neel_temperature_K": 41, "mean_field_temperature_K": 97, "curie_weiss_temperature_K": 23, "model_keeps_the_order": true, "magnon_bandwidth_meV": 55, "fastest_magnon_speed_km_per_s": 2.6, "slowest_magnon_speed_km_per_s": 0.72, "mean_spins_with_what_they_induce_μB": {"V1": 2.0, "V2": 1.0}, "chief_couplings": [{"pair": "V1–V2", "distance_Å": 2.98, "neighbours": 1, "spins": "parallel", "J_meV": 6.1}, {"pair": "V1–V2", "distance_Å": 3.02, "neighbours": 1, "spins": "parallel", "J_meV": 11.7}, {"pair": "V1–V2", "distance_Å": 3.07, "neighbours": 1, "spins": "opposed", "J_meV": 0.7}, {"pair": "V1–V2", "distance_Å": 4.37, "neighbours": 1, "spins": "opposed", "J_meV": 0.7}, {"pair": "V1–V2", "distance_Å": 4.91, "neighbours": 1, "spins": "parallel", "J_meV": 0.39}, {"pair": "V1–V2", "distance_Å": 5.07, "neighbours": 1, "spins": "opposed", "J_meV": -0.16}, {"pair": "V1–V1", "distance_Å": 3.71, "neighbours": 2, "spins": "opposed", "J_meV": -7.5}, {"pair": "V1–V1", "distance_Å": 5.09, "neighbours": 2, "spins": "opposed", "J_meV": 0.25}, {"pair": "V1–V1", "distance_Å": 6.14, "neighbours": 2, "spins": "parallel", "J_meV": 0.46}, {"pair": "V1–V1", "distance_Å": 6.35, "neighbours": 2, "spins": "opposed", "J_meV": 0.32}, {"pair": "V2–V2", "distance_Å": 3.71, "neighbours": 2, "spins": "opposed", "J_meV": 1.0}, {"pair": "V2–V2", "distance_Å": 5.09, "neighbours": 2, "spins": "opposed", "J_meV": 0.7}, {"pair": "V2–V2", "distance_Å": 5.39, "neighbours": 2, "spins": "parallel", "J_meV": 0.32}]}, "structure": {"cell": {"a": 3.708, "b": 5.089, "c": 6.14, "alpha": 68.16, "beta": 79.1, "gamma": 73.69}, "sites": [["Ta", "1a", 0, 0, 0], ["V", "1a", 0.3345, 0.2139, 0.3706], ["V", "1a", 0.9623, 0.6925, 0.5636], ["O", "1a", 0.1171, 0.277, 0.6828], ["O", "1a", 0.1724, 0.6302, 0.2612], ["O", "1a", 0.4692, 0.1346, 0.052], ["O", "1a", 0.4871, 0.7583, 0.5433], ["O", "1a", 0.8872, 0.1132, 0.3366], ["O", "1a", 0.9274, 0.7621, 0.8555]], "relaxed_in": "r²SCAN+U (U = 1 eV on V)", "starting_structure": "a calculated one from the Alexandria database"}, "ground_state": {"method": "r²SCAN+U", "program": "dft", "energy_above_hull_meV_per_atom": 87, "magnetic_order": "antiferromagnetic"}, "notes_on_the_results": {"notes": ["They are fitted to E = −Σ J e·e over pairs of unit vectors, so a positive J favours parallel spins. There are 16 couplings, out to 6.4 Å, which take in those of longer bonds. Of the couplings, 3 are too small to tell from none, and taken as none. The fit has no separate term for 3 bonds within that reach. The fit misses the energies by 0.10 meV per spin, where those energies span 24 meV per spin.", "All of one atom's couplings add up to: V1 +31.8, V2 +14.2 meV. In such a sum each counts as positive where it favours this order. In the model, parallel spins lie 4.0 meV per spin above this order, with the structure held.", "In the model this order is stable against every small turn, so no spiral, canting or other order lies lower.", "With the same couplings, quantum spins that all had one S would have mean-field and Curie–Weiss temperatures (S + 1)/S times as large as these classical ones. But the model's moments differ in size, and if the real spins do too, no such factor holds.", "The remaining notes are on the crystal's structure and ground state.", "Another structure of this formula, one from Alexandria in space group Pmn2_1, lies 75 meV per atom below the crystal."]}, "run_times": {"this_property": ["r²SCAN+U single point, 25 runs (18 atoms, spin-polarised): from 11 s to 28 s (both of those: 48 k-points) on 16 vCPUs (AMD EPYC), summing to 7.7 min.", "r²SCAN+U single point, 2 runs (9 atoms, 100 k-points, spin-polarised): 21 to 27 s each on 4 vCPUs (AMD EPYC).", "UppASD, classical Heisenberg Monte Carlo temperature scan with the model's ground state and spin waves (4 spins and 26 couplings per cell, supercells of some thousands of spins): 45 s on 16 vCPUs (AMD EPYC).", "Together these used 2.3 vCPU-hours."]}}